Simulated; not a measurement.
{"formula": "Ti3SnO8", "space_group": "Immm", "property": "surface energy and band edges", "of": {"face": "(0 1 0)", "termination": "2 O, with Ti3SnO4 at 1.31 Å beneath it as cut"}, "method": {"name": "r²SCAN on a slab, with HSE06 for the band edges that are marked so", "program": "dft", "known_error": "In our tests on ten faces, ionisation energies were on average 0.4 eV off in HSE06 and 0.8 in r²SCAN, and up to 1.1 and 1.7 too low (MgO), and seven faces' affinities 0.3 and 0.4 eV off on average, and up to 0.9 and 1.2; the surface energy is untested."}, "notes": ["The cut breaks 10.1 Ti–O (1.97 Å) bonds per nm², for the two new faces together.", "The slab is bare and stoichiometric. A learned potential (PET-OMat) chose its cut and starting positions, from which r²SCAN relaxed it, with its middle held. A reconstruction may have been missed.", "The values leave out spin–orbit coupling.", "The remaining notes are on the crystal's structure and ground state.", "Another structure of this formula, one from Alexandria in space group P2, lies 14 meV per atom below the crystal.", "The gap in r²SCAN is typically 20 to 30% too narrow, by our tests."], "caution": "Some of these results are doubtful; see the notes after them.", "values": {"surface_energy_J_per_m2": 0.86, "ionisation_energy_eV": 7.79, "electron_affinity_eV": 5.59, "ionisation_energy_hse06_eV": 8.59, "electron_affinity_hse06_eV": 5.21, "gap_at_face_eV": 2.21, "tensile_surface_stress_averaged_over_directions_N_per_m": 1.1, "outer_atoms_move_out_from_slab_middle_A": {"O": 0.05}}, "structure": {"cell": {"a": 6.032, "b": 6.565, "c": 6.568}, "sites": [["Ti", "2a", 0, 0, 0], ["Ti", "4f", 0.2513, 0.5, 0], ["Sn", "2b", 0, 0.5, 0.5], ["O", "4i", 0, 0, 0.3072], ["O", "4j", 0.5, 0, 0.3105], ["O", "8n", 0.2384, 0.1997, 0]], "relaxed_in": "r²SCAN", "starting_structure": "an ordered model of a disordered alloy, made by putting other elements into a structure from the Materials Project or the Crystallography Open Database and relaxing it with the learned potential PET-OMat", "slab": {"atoms": 72, "thickness_A": 19.7, "surface_cell": {"a": 6.03, "b": 6.57, "gamma": 90.0}}}, "ground_state": {"method": "r²SCAN", "program": "dft", "energy_above_hull_meV_per_atom": 37, "magnetic_order": "none"}, "notes_on_the_results": {"notes": ["The surface energy isn't converged with thickness: a thinner slab gives 0.7 J/m².", "The surface stress isn't converged with thickness: a thinner slab gives 2.0 N/m."]}, "run_times": {"this_property": ["The learned potential PET-OMat, first guess at the structure, which DFT may not use (12 atoms): 8 s on 4 vCPUs (AMD EPYC).", "The learned potential PET-OMat, screening and relaxations of candidate slabs, 3 runs (at most 128 atoms): from 83 s (1 face) to 7.2 min (13 faces) on 16 vCPUs (AMD EPYC), summing to 11 min.", "r²SCAN relaxation in a fixed cell, 6 runs (9 k-points, cell with vacuum): from 11 s (48 atoms, 6 steps) to 40 s (60 atoms, 9 steps) on 16 vCPUs (AMD EPYC), summing to 2.3 min.", "r²SCAN single point, 6 runs (16 k-points, cell with vacuum): from 13 s (48 atoms) to 28 s (72 atoms) on 16 vCPUs (AMD EPYC), summing to 2.1 min.", "r²SCAN single point, 7 runs: from 8 s (12 atoms, 128 k-points) to 45 s (36 atoms, 16 k-points, cell with vacuum) on 4 vCPUs (AMD EPYC), summing to 2.4 min.", "r²SCAN single point with band energies, 3 runs (16 k-points, cell with vacuum): from 41 s (72 atoms, bands at 16 k-points) to 51 s (60 atoms, bands at 24 k-points) on 16 vCPUs (AMD EPYC), summing to 2.2 min.", "r²SCAN single point with band energies (12 atoms, 4×4×4 k-mesh, bands at 1 k-point): 6 s on 4 vCPUs (AMD EPYC).", "HSE06 single point (12 atoms, 4×4×4 k-mesh): 9 s on 16 vCPUs (AMD EPYC).", "HSE06 single point, 3 runs (cell with vacuum): from 3.0 min (36 atoms, 9 k-points) to 4.0 min (48 atoms, 4 k-points) on 16 vCPUs (AMD EPYC), summing to 11 min.", "Together these used 7.7 vCPU-hours.", "These runs were for 3 cuts of its faces together."]}}